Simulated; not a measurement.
{"formula": "LaIrSe3", "space_group": "Pnma", "property": "refractive index and optical absorption", "method": {"name": "r²SCAN by independent particles, moved to HSE06's gap, without excitons, local fields, phonons or spin–orbit coupling", "program": "dft", "known_error": "In our tests on 54 crystals with direct gaps over 1.2 eV, it missed the refractive index measured below the gap by 3% on average, while Abbe numbers were about a quarter too high, and absorption near the edge was often only half the measured."}, "notes": ["If p, d or f levels of Ir form a band edge, spin–orbit coupling mixes them, which can brighten a weak or forbidden transition, though not one that parity forbids, and can shrink the spread between polarisations. r²SCAN misplaces the f levels of La, so the transitions from or to them are unreliable.", "The onsets share the error of HSE06's gap. In our tests on nine compounds of Pd, Pt or Ir without moments, none an oxide, fluoride or chloride, HSE06 missed the measured gap by 0.3 eV on average, either way."], "caution": "Some of these results are doubtful; see the notes after them.", "values": {"refractive_index_at_long_wavelengths": 3.61, "electronic_permittivity": 13.0, "refractive_index_at_589_nm": 4.09, "refractive_index_at_589_nm_by_polarisation": {"along a": 3.83, "along b": 4.64, "along c": 3.81}, "birefringence_at_long_wavelengths": 0.468, "birefringence_at_589_nm": 0.827, "abbe_number": null, "onset_of_direct_absorption_at_1_per_μm_eV": 1.47, "onset_above_band_gap_eV": 0.45, "onset_of_direct_absorption_at_10_per_μm_eV": 1.74, "direct_absorption_at_589_nm_per_μm": 35, "efficiency_of_an_ideal_solar_cell_0.5_μm_thick_by_direct_absorption_percent": 23.2}, "structure": {"cell": {"a": 8.265, "b": 3.998, "c": 13.565}, "sites": [["La", "4c", 0.1096, 0.25, 0.1705], ["Ir", "4c", 0.3253, 0.25, 0.9526], ["Se", "4c", 0.0045, 0.25, 0.4009], ["Se", "4c", 0.1764, 0.25, 0.7893], ["Se", "4c", 0.3465, 0.25, 0.5006]], "relaxed_in": "r²SCAN", "starting_structure": "a calculated one from the Open Quantum Materials Database"}, "ground_state": {"method": "r²SCAN", "program": "dft", "energy_above_hull_meV_per_atom": 26, "magnetic_order": "none"}, "notes_on_the_results": {"notes": ["Every transition is moved up by 0.24 eV, which makes the least direct gap 1.02 eV, as in HSE06. That is also its band gap.", "The transition across r²SCAN's least direct gap, at Γ, is forbidden or nearly so: its Kane energy 2|p|²/m is under 0.01 eV. The first transition at that point whose mean Kane energy is 1 eV or more lies 0.92 eV higher.", "Direct absorption that is under 1 per μm, but can still matter in a thick piece, begins at the least direct gap of 1.02 eV.", "Some polarisation reaches 1 per μm at 1.30 eV, and at 1.54 eV all of them do, a spread of 0.23 eV. By axis, it is first reached at 1.30 eV along a, 1.54 eV along b and 1.37 eV along c. In between, the strongest absorption falls back to 0.95 per μm, at 1.35 eV.", "Up to 8 eV, the mean ε₂, smoothed by 0.1 eV, has a peak of 13 at 2.1 eV.", "Light of 589 nm lies above the direct gap, so the index there is the real part of a complex one, which we haven't tested and which can change fast with the wavelength. The mean index doesn't rise from 656 nm to 486, where it is 4.83 and 3.76, so it has no Abbe number.", "Sunlight (AM1.5G) offers 47.0 mA/cm² above the band gap of 1.02 eV, of which a film 500 nm thick on a mirror, with no reflection at its front, absorbs 34.8. With only the radiative loss of a perfect absorber with that gap, a film's efficiency would be 23.2%.", "Spin–orbit coupling, which is left out, narrows the least direct gap by 0.05 eV, and may move the onsets by as much.", "The remaining notes are on the crystal's structure and ground state.", "At its size, the gap in r²SCAN is typically 20 to 40% too narrow, by our tests, and can be under half the real one."]}, "run_times": {"this_property": ["HSE06 single point with band energies (20 atoms, 32 k-points, bands at 4 k-points): 36 s on 32 vCPUs (AMD EPYC).", "HSE06 single point (20 atoms, 32 k-points): 31 s on 32 vCPUs (AMD EPYC).", "r²SCAN single point with independent-particle optics (20 atoms, 72 k-points, 304 bands, k·p interpolation between the k-points): 4.3 min on 4 vCPUs (AMD EPYC).", "r²SCAN single point with independent-particle optics (20 atoms, 72 k-points, 1 k-point for the optics, 97 empty bands): 1.7 min on 4 vCPUs (Intel Xeon).", "Together these used 60 vCPU-minutes."]}}